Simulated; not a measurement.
{"material": "amorphous SiO₂/largely crystalline HfO₂ with an oxide layer of 50% B and 50% Sc, at 10.9×10¹⁴ cations/cm²", "family": "thinner and thicker dipole layers between amorphous silica and largely crystalline hafnia", "design": {"dopant": "Sc", "codopant": "B", "share": 50, "cations": 12}, "added_cations_1e14_per_cm2": {"B": 5.44, "Sc": 5.44}, "method": "Learned potentials made this structure. NEP89 quenched the two films, and PET-MAD relaxed them, and then, with every mass set to 25 u, melted the middle of the stack at 5000 K, held it at 3200 K for 4.5 ps, cooled it to 1400 K in 9 ps and then to 100 K, and relaxed it. r²SCAN at 500 eV (PAW, Γ point, dipole correction) then relaxed it for up to 12 steps, towards 0.12 eV/Å. Atoms tagged 0 stayed where the potentials put them, and those tagged 2 moved as one body. The undoped stacks' and crystalline oxides' values were calculated beforehand in the DFT code, with the same PAW files. A threshold shift is the vacuum step of a blank, which is the same stack with a layer of HfO₂, less this stack's. The blank's layer has as many cations as this one. What HSE06 adds to the blank is taken from a blank with eight. No cell was tested for whether bonds still join the silica to the hafnia.", "check_against_measurements": "At this dose the method failed its check. With La, Al and Y, mean shifts from the blank were 0.37 V off, where predicting no shift gives 0.29, though the three came out in the measured order. From the stack with no layer, which wasn't the check's zero, they were 0.20 V off. The measured values were interpolated or scaled from other doses, and the other elements and quantities are unchecked at this one. No measured shift was compared for B. Measured with Sc alone, in other stacks: −0.05 V for a whole film of its oxide, with fixed charge taken out (Adachi et al., ECS Transactions 11(4), 157, 2007).", "limits": "There is no silicon channel, gate metal or fixed charge, and the layer was put at the interface by hand. The potentials have no explicit long-range electrostatics. PET-MAD's energies favour large dipoles more than r²SCAN's do, so it probably exaggerates differences between layers. The slab's free faces can set its gap. The melt's height is fixed by an assumed volume for each oxide, which the added thickness mostly repeats.", "note": "This is one small glass. Its step scatters from glass to glass by 0.6 to 1.2 V, depending on the layer, so only the mean of many is a prediction. A state's shares are as the DFT code divides it among the atoms, and another division would give other shares.", "zero_of_the_shifts": "The blank only adds HfO₂ to HfO₂, which should shift nothing, yet its vacuum step lies 0.41 ± 0.05 V from that of the stack with no layer, for an unknown cause. So the zero of these shifts is unsure by about that much, and those from the blank were mostly more negative than the measured ones. This layer's mean shift is negative from the blank and positive from the stack with no layer, so the calculation doesn't show which way it moves a threshold.", "threshold_shift_of_all_cells_V": {"mean": -0.246, "standard_error": 0.081, "cells": 127, "mean_from_the_stack_with_no_layer": 0.161}, "r2SCAN": {"vacuum_step_hafnia_less_silica_eV": -1.904, "slab_gap_eV": 3.628, "highest_filled_state_shares": {"O": 0.93, "Si": 0.01, "Hf": 0.0, "Sc": 0.03, "B": 0.03}, "lowest_empty_state_shares": {"O": 0.42, "Si": 0.0, "Hf": 0.57, "Sc": 0.01, "B": 0.0}, "threshold_shift_V": 0.176, "largest_force_left_eV_per_angstrom": 0.219, "dopants": {"B": {"effective_coordination_number": 2.75, "oxygen_bond_angstrom": 1.353, "share_of_its_oxygens_on_Si": 0.12, "share_of_its_oxygens_on_Hf": 0.44}, "Sc": {"effective_coordination_number": 4.35, "oxygen_bond_angstrom": 2.048, "share_of_its_oxygens_on_Si": 0.29, "share_of_its_oxygens_on_Hf": 0.38}}, "Si_O_Si_bridges": 43, "oxygens_on_one_Si": 10, "O_O_bonds": 0}, "structure_from_the_learned_potentials": {"cell_angstrom": [10.5, 10.5, 30.0], "elements": "O O O Si O Si Si Si Si O O O Si O O Si O O Si O Si O O Si O Si O Si O Si O O O O O Si O O Si O Si O O O O O O Si O O O O O O O Si O Si Si Si Si O Si O O O O O Si O O O O Hf O Hf Hf O O O O O O O O O Hf Hf O O O Hf O Hf O O O O Hf O Hf O O O Hf O Hf Hf O O O O Hf Hf Hf O Hf Hf O Hf O O O Hf Hf Hf O O O Hf O Hf O O O O O O O O Hf O O O O Sc O O O Sc B O B O Sc B O O O B Sc B Sc O O O O B O Sc O O O O", "tags": "101001111001011111000011000010001111110101010010000100011110101101010100221221221222211121211122222122112111212212211112111122121221112121111222111111111111111111111111111111", "positions_angstrom": [[2.682, 5.129, 10.441], [8.64, 5.703, 7.695], [2.012, 9.759, 9.301], [5.654, 4.928, 6.885], [6.681, 10.021, 8.994], [5.952, 0.978, 9.327], [0.61, 2.586, 10.921], [2.69, 6.333, 11.553], [1.531, 4.769, 9.361], [6.353, 4.644, 8.331], [8.553, 8.902, 7.576], [9.676, 1.935, 11.187], [1.719, 0.686, 8.676], [9.239, 9.868, 14.354], [7.561, 6.026, 11.867], [8.112, 9.671, 13.235], [4.636, 1.038, 10.267], [7.895, 0.353, 12.188], [2.967, 1.622, 6.106], [2.766, 3.223, 5.795], [8.082, 9.222, 9.074], [2.188, 3.916, 8.164], [8.167, 7.812, 9.893], [8.448, 0.982, 10.802], [8.873, 7.211, 5.547], [7.969, 4.474, 8.541], [9.904, 9.843, 5.535], [2.728, 4.519, 6.749], [9.763, 4.625, 12.379], [0.227, 0.651, 6.076], [0.451, 7.987, 6.917], [4.494, 1.259, 5.613], [7.431, 3.552, 12.67], [9.044, 10.276, 9.876], [8.254, 4.368, 10.116], [2.752, 8.374, 9.519], [1.578, 1.581, 10.02], [6.345, 8.324, 11.559], [8.563, 2.838, 6.153], [4.782, 0.36, 15.036], [8.208, 5.837, 6.124], [7.206, 1.732, 10.094], [2.876, 1.287, 7.701], [4.28, 1.854, 13.227], [8.455, 3.114, 7.767], [5.592, 3.574, 6.019], [1.916, 10.438, 12.559], [9.53, 8.482, 6.363], [0.432, 0.506, 7.692], [6.58, 5.996, 6.076], [1.726, 0.815, 5.414], [2.01, 7.593, 10.739], [4.114, 5.325, 7.01], [0.811, 6.047, 8.703], [7.326, 1.817, 5.738], [7.731, 7.532, 11.427], [4.39, 9.318, 12.806], [5.145, 9.42, 14.258], [4.764, 8.276, 11.578], [1.43, 6.865, 7.451], [7.555, 3.07, 14.231], [1.761, 5.754, 6.3], [8.303, 4.581, 11.743], [0.375, 3.869, 9.986], [8.563, 4.352, 5.468], [4.22, 6.792, 11.888], [5.712, 1.647, 7.852], [4.233, 8.691, 10.104], [5.797, 2.002, 6.281], [6.735, 9.474, 14.047], [2.737, 7.598, 8.081], [9.898, 2.016, 5.772], [8.177, 3.109, 22.772], [9.651, 10.108, 24.157], [2.664, 5.421, 17.281], [9.652, 3.108, 24.157], [1.813, 8.358, 23.054], [1.575, 8.327, 20.962], [0.446, 4.856, 24.525], [2.926, 6.608, 22.769], [10.288, 4.021, 16.579], [5.647, 6.61, 22.575], [8.505, 1.359, 24.586], [3.254, 4.858, 24.583], [8.175, 6.611, 22.773], [1.491, 3.454, 15.021], [10.397, 2.953, 20.577], [7.463, 5.338, 16.936], [0.446, 8.359, 24.528], [2.891, 0.079, 17.681], [5.646, 10.108, 22.576], [9.915, 9.942, 20.538], [2.453, 3.02, 18.644], [2.786, 8.898, 19.373], [0.4, 3.107, 22.569], [5.695, 1.358, 24.532], [2.929, 3.108, 22.769], [8.506, 8.36, 24.586], [4.4, 3.107, 24.159], [1.721, 1.825, 20.827], [7.064, 1.359, 23.061], [3.253, 1.359, 24.582], [9.592, 9.087, 16.802], [5.815, 9.542, 17.812], [7.065, 4.859, 23.059], [0.844, 10.176, 19.221], [5.747, 6.583, 20.43], [6.188, 10.079, 20.174], [0.397, 10.107, 22.57], [6.889, 4.882, 20.958], [0.398, 6.609, 22.57], [8.507, 4.861, 24.585], [3.103, 3.275, 20.486], [7.062, 8.36, 23.062], [1.816, 4.856, 23.054], [9.566, 7.869, 19.961], [4.645, 0.776, 17.288], [5.444, 7.666, 17.026], [7.554, 4.337, 15.287], [4.397, 10.108, 24.16], [8.161, 9.884, 19.417], [3.376, 7.709, 17.601], [1.922, 4.741, 20.918], [0.418, 6.512, 20.393], [1.814, 1.359, 23.053], [9.651, 6.609, 24.157], [6.675, 8.32, 20.987], [5.695, 4.858, 24.529], [7.77, 3.55, 18.489], [4.398, 6.607, 24.159], [5.65, 3.107, 22.575], [4.026, 4.01, 17.567], [9.439, 1.319, 21.038], [4.767, 8.257, 15.269], [3.253, 8.358, 24.581], [1.966, 5.954, 12.892], [0.446, 1.359, 24.525], [4.683, 4.414, 19.713], [9.844, 4.845, 20.413], [6.731, 1.411, 20.883], [6.433, 3.188, 19.992], [2.925, 10.108, 22.77], [8.174, 10.109, 22.773], [5.694, 8.358, 24.534], [1.52, 6.962, 18.727], [9.293, 0.758, 15.856], [8.666, 8.29, 12.536], [6.229, 2.184, 14.596], [6.785, 6.89, 18.706], [9.977, 8.085, 15.19], [2.513, 6.639, 17.827], [7.306, 7.249, 16.283], [5.065, 1.596, 14.257], [0.528, 1.735, 16.357], [8.486, 8.187, 18.217], [10.152, 5.388, 16.369], [8.832, 2.149, 14.538], [5.41, 5.422, 17.059], [5.147, 2.139, 18.751], [0.619, 3.094, 15.932], [3.217, 1.356, 11.711], [1.562, 9.613, 13.434], [1.35, 1.306, 18.147], [1.208, 8.797, 14.337], [4.084, 7.456, 20.04], [0.011, 6.044, 15.235], [4.227, 10.18, 19.908], [8.651, 2.457, 18.095], [9.915, 2.384, 18.672], [0.874, 4.49, 13.477], [4.134, 2.495, 16.379], [1.602, 2.838, 12.157], [8.148, 1.535, 17.28], [9.378, 6.036, 17.348]]}, "structure_after_r2SCAN": {"cell_angstrom": [10.5, 10.5, 30.0], "elements": "O O O Si O Si Si Si Si O O O Si O O Si O O Si O Si O O Si O Si O Si O Si O O O O O Si O O Si O Si O O O O O O Si O O O O O O O Si O Si Si Si Si O Si O O O O O Si O O O O Hf O Hf Hf O O O O O O O O O Hf Hf O O O Hf O Hf O O O O Hf O Hf O O O Hf O Hf Hf O O O O Hf Hf Hf O Hf Hf O Hf O O O Hf Hf Hf O O O Hf O Hf O O O O O O O O Hf O O O O Sc O O O Sc B O B O Sc B O O O B Sc B Sc O O O O B O Sc O O O O", "tags": "101001111001011111000011000010001111110101010010000100011110101101010100221221221222211121211122222122112111212212211112111122121221112121111222111111111111111111111111111111", "positions_angstrom": [[2.628, 5.086, 10.464], [8.64, 5.703, 7.695], [2.031, 9.766, 9.303], [5.654, 4.928, 6.885], [6.681, 10.021, 8.994], [5.992, 0.989, 9.313], [0.608, 2.586, 10.914], [2.686, 6.313, 11.537], [1.501, 4.753, 9.35], [6.353, 4.644, 8.331], [8.553, 8.902, 7.576], [9.704, 1.892, 11.225], [1.719, 0.686, 8.676], [9.384, 9.804, 14.231], [7.537, 6.006, 11.839], [8.178, 9.571, 13.19], [4.672, 1.072, 10.238], [7.9, 0.302, 12.204], [2.967, 1.622, 6.106], [2.766, 3.223, 5.795], [8.082, 9.222, 9.074], [2.188, 3.916, 8.164], [8.154, 7.778, 9.831], [8.467, 0.95, 10.825], [8.873, 7.211, 5.547], [7.969, 4.474, 8.541], [9.904, 9.843, 5.535], [2.728, 4.519, 6.749], [9.776, 4.66, 12.358], [0.227, 0.651, 6.076], [0.451, 7.987, 6.917], [4.494, 1.259, 5.613], [7.445, 3.542, 12.613], [9.054, 10.245, 9.897], [8.273, 4.356, 10.104], [2.762, 8.377, 9.518], [1.593, 1.604, 10.009], [6.369, 8.297, 11.522], [8.563, 2.838, 6.153], [4.899, 0.307, 14.898], [8.208, 5.837, 6.124], [7.246, 1.718, 10.103], [2.876, 1.287, 7.701], [4.441, 1.892, 13.144], [8.455, 3.114, 7.767], [5.592, 3.574, 6.019], [2.118, 10.524, 12.382], [9.53, 8.482, 6.363], [0.432, 0.506, 7.692], [6.58, 5.996, 6.076], [1.726, 0.815, 5.414], [2.027, 7.588, 10.736], [4.114, 5.325, 7.01], [0.811, 6.047, 8.703], [7.326, 1.817, 5.738], [7.744, 7.495, 11.362], [4.441, 9.148, 12.857], [5.242, 9.289, 14.267], [4.79, 8.204, 11.555], [1.43, 6.865, 7.451], [7.64, 3.08, 14.165], [1.761, 5.754, 6.3], [8.317, 4.588, 11.716], [0.341, 3.842, 9.954], [8.563, 4.352, 5.468], [4.248, 6.707, 11.809], [5.712, 1.647, 7.852], [4.245, 8.68, 10.106], [5.797, 2.002, 6.281], [6.842, 9.304, 14.064], [2.737, 7.598, 8.081], [9.898, 2.016, 5.772], [8.008, 3.0, 22.65], [9.481, 9.999, 24.035], [2.502, 5.453, 16.98], [9.483, 2.999, 24.035], [1.644, 8.249, 22.932], [1.582, 8.089, 20.831], [0.277, 4.747, 24.403], [2.757, 6.499, 22.647], [10.314, 3.999, 16.462], [5.478, 6.501, 22.454], [8.336, 1.25, 24.464], [3.085, 4.749, 24.462], [8.006, 6.502, 22.651], [1.631, 3.495, 15.011], [10.271, 2.916, 20.443], [7.384, 5.35, 16.885], [0.276, 8.25, 24.406], [2.886, 0.047, 17.701], [5.477, 9.999, 22.454], [9.682, 9.914, 20.38], [2.355, 2.977, 18.512], [2.577, 8.803, 19.172], [0.23, 2.998, 22.447], [5.525, 1.249, 24.41], [2.759, 2.999, 22.647], [8.336, 8.251, 24.464], [4.231, 2.998, 24.037], [1.592, 1.743, 20.644], [6.894, 1.25, 22.939], [3.084, 1.25, 24.46], [9.73, 8.96, 16.68], [5.649, 9.391, 17.862], [6.896, 4.75, 22.937], [0.739, 10.051, 19.151], [5.833, 6.534, 20.281], [5.958, 10.078, 19.939], [0.228, 9.998, 22.448], [6.667, 4.699, 20.823], [0.228, 6.5, 22.448], [8.337, 4.752, 24.463], [2.969, 3.183, 20.386], [6.892, 8.251, 22.94], [1.646, 4.748, 22.932], [9.466, 7.836, 19.849], [4.639, 0.616, 17.067], [5.178, 7.511, 17.176], [7.558, 4.323, 15.228], [4.228, 9.999, 24.038], [8.034, 9.829, 19.217], [2.937, 7.804, 17.261], [1.783, 4.65, 20.785], [0.27, 6.446, 20.269], [1.645, 1.25, 22.931], [9.482, 6.5, 24.035], [6.547, 8.287, 20.84], [5.526, 4.749, 24.408], [7.717, 3.36, 18.362], [4.229, 6.498, 24.038], [5.48, 2.998, 22.453], [3.801, 4.04, 17.366], [9.279, 1.298, 20.879], [4.752, 8.286, 15.386], [3.084, 8.249, 24.46], [1.955, 6.024, 12.904], [0.276, 1.25, 24.403], [4.596, 3.935, 19.374], [9.671, 4.78, 20.316], [6.65, 1.284, 20.858], [6.386, 2.955, 19.823], [2.756, 10.0, 22.648], [8.005, 10.0, 22.651], [5.524, 8.249, 24.413], [1.349, 6.79, 18.588], [9.415, 0.81, 15.614], [8.729, 8.239, 12.428], [6.411, 2.061, 14.541], [6.978, 6.615, 18.689], [10.36, 8.132, 15.077], [2.257, 6.644, 17.566], [7.113, 7.26, 16.375], [5.233, 1.535, 14.137], [0.625, 1.733, 16.266], [8.431, 8.125, 17.992], [10.13, 5.361, 16.256], [9.015, 2.256, 14.381], [5.309, 5.349, 17.023], [5.396, 1.406, 18.736], [0.711, 3.099, 15.872], [3.309, 1.544, 11.629], [1.856, 9.746, 13.327], [1.3, 1.229, 18.12], [1.54, 8.995, 14.292], [4.29, 7.137, 19.23], [0.052, 6.05, 15.155], [3.984, 9.775, 20.066], [8.641, 2.339, 17.926], [9.893, 2.295, 18.534], [0.9, 4.513, 13.455], [4.226, 2.436, 16.385], [1.602, 2.896, 12.139], [8.228, 1.434, 17.046], [9.322, 5.984, 17.206]]}, "run_times": ["melt and quench of 2 cells with the learned potential PET-MAD, 64 runs (174 atoms): 3,039 to 5,379 s each on 4 vCPUs (AMD EPYC).", "r²SCAN relaxation, 127 runs (174 atoms): 98 to 826 s each on 16 vCPUs (AMD EPYC, Intel Xeon).", "HSE06 single point, 4 runs (174 atoms): 584 to 919 s each on 16 vCPUs (AMD EPYC, Intel Xeon)."]}